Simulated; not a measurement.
{"guest": "Ti", "face": "Ta(110)", "about": "Ti in place of Ta, from the face inwards. That bears on whether it gathers at the face of a growing film of Ta, or is buried in it.", "method": "Plane-wave PAW DFT in VASP 6.6.1, with its usual datasets at 450 eV. rev-vdW-DF2 made the structures, from the proposals of the learned potential PET-MAD. RPBE, BEEF-vdW and r²SCAN+rVV10 are single points on those, with all lengths scaled to each one's own lattice. The face is an ideal one, in a small cell with no other defect, and energies are electronic unless they say otherwise. The slab is Ta48, 11.6 Å thick with its lowest 16 atoms held, in a cell of 0.62 nm² by 25.2 Å. Its k-mesh is 3×3 for structures and 4×4 shifted for energies, which are extrapolated from a Gaussian smearing of 0.2 eV, and have a dipole correction. The slab's runs have no spin, and each state was tested for a magnet from one start in rev-vdW-DF2. Against rev-vdW-DF2's, lengths are +1.2% in RPBE, +0.7% in BEEF-vdW, +0.1% in r²SCAN+rVV10. The guest is counted from solid Ti, and the atom that it replaces from solid Ta.", "search": "One Ta atom was replaced in each of 3 of its planes. At each site, PET-MAD relaxed 32 starts up to 1.5 Å off the site, and DFT the lowest one or two that stayed within 2.4 Å of it and left the other atoms on theirs. Any structure in which whole planes of the film had slid was set aside, even if lower, since these values are for the unfaulted film. The guest may be lower between the atoms, on top of the face, or where a neighbour has filled the site, none of which is sought here, and nor is any barrier.", "known_errors": ["Our check against measurements, mostly quoted ones, had only lone atoms in pure metals, with no halogen and only two on a lattice site. It added the interstitials' zero-point energies. For the deepest H's energy against the enthalpy of solution in the bulk, in 14 cases (H), rev-vdW-DF2 was off by a mean 0.11 eV (24% of their mean size), and by 21% in the changes between them, which met our mark. The first figure is 42% in RPBE, 52% in BEEF-vdW and 23% in r²SCAN+rVV10. For the face's state against the deepest, beside the enthalpy of segregation, in 15 cases (C, S, Si and H), rev-vdW-DF2 was off by a mean 0.29 eV (23% of their mean size), and by 56% in the changes between them, which missed our mark. The first figure is 25% in RPBE, 25% in BEEF-vdW and 30% in r²SCAN+rVV10. Those on a lattice site were off by 0.70 eV (50%) and 0.75 eV (79%), against measurements that we had marked beforehand as weak.", "In random samples, the differences between a case's states and tops moved by a mean 0.01 eV (1% of their mean size) and at most 0.10 eV, in 174 cases, with two more k-points each way in rev-vdW-DF2. Lone atoms' formation energies then moved by a mean 0.01 eV (1% of their mean size) and at most 0.14 eV, in 171 cases. The Bader charges' grid wasn't tested.", "Our DFT code, a second code with its own datasets, differed on the energies between states and tops by a mean 0.02 eV (1% of their mean size) and at most 0.14 eV, in 122 cases, and in r²SCAN+rVV10 by a mean 0.02 eV (1% of their mean size) and at most 0.15 eV, in 122 cases. It didn't repeat the formation energies.", "On lattice sites, a larger slab moved those differences in rev-vdW-DF2 by a mean 0.11 eV (13% of their mean size) and at most 0.53 eV, in 18 cases, and the formation energies by a mean 0.09 eV (5% of their mean size) and at most 0.59 eV, in 20 cases.", "Between the atoms, a larger slab moved those differences in rev-vdW-DF2 by a mean 0.08 eV (4% of their mean size) and at most 0.37 eV, in 9 cases, and the formation energies by a mean 0.05 eV (4% of their mean size) and at most 0.20 eV, in 9 cases.", "With three times the starts, on the same potential, 1 of 119 states and 1 of 15 tops were new or over 0.05 eV lower."], "sites": [{"site_under_the_outermost_atoms_Å": 0.0, "the_guest_lies": "in the site", "formation_energy_eV": {"rev-vdW-DF2": -0.19, "RPBE": -0.16, "BEEF-vdW": -0.19, "r²SCAN+rVV10": -0.16, "range": "0.03 eV, 17% of their mean size", "signs": "agree"}, "energy_over_that_at_4.6_Å_eV": {"rev-vdW-DF2": -0.35, "RPBE": -0.32, "BEEF-vdW": -0.36, "r²SCAN+rVV10": -0.33, "range": "0.04 eV, 12% of their mean size", "signs": "agree"}, "in_rev-vdW-DF2": {"move_off_the_site_Å": 0.02, "height_over_the_clean_face's_outermost_atoms_Å": -0.02, "nearest_neighbours_Å": {"Ta": [2.77, 2.77, 2.89, 2.89, 2.89, 2.89, 3.21, 3.21, 3.3, 3.3]}, "bader_charge_e": 0.71, "largest_move_of_a_film_atom_Å": 0.04, "it_and_its_neighbours_Å": "Ti 0.00 0.00 -0.02; Ta 1.35 -0.96 -2.24; Ta -1.35 0.95 -2.24; Ta 0.00 2.89 -0.02; Ta 2.72 0.96 -0.02; Ta 0.00 -2.89 -0.02; Ta -2.73 -0.96 -0.02; Ta 1.34 1.90 -2.23; Ta -1.34 -1.90 -2.23; Ta 2.70 -1.91 -0.01; Ta -2.70 1.91 -0.01"}}, {"site_under_the_outermost_atoms_Å": 2.2, "the_guest_lies": "in the site", "formation_energy_eV": {"rev-vdW-DF2": 0.1, "RPBE": 0.13, "BEEF-vdW": 0.14, "r²SCAN+rVV10": 0.13, "range": "0.04 eV, 32% of their mean size", "signs": "agree"}, "energy_over_that_at_4.6_Å_eV": {"rev-vdW-DF2": -0.05, "RPBE": -0.03, "BEEF-vdW": -0.04, "r²SCAN+rVV10": -0.04, "range": "0.02 eV, of values near zero", "signs": "too near zero to tell"}, "in_rev-vdW-DF2": {"move_off_the_site_Å": 0.02, "height_over_the_clean_face's_outermost_atoms_Å": -2.22, "nearest_neighbours_Å": {"Ta": [2.77, 2.77, 2.85, 2.85, 2.85, 2.85, 2.88, 2.88, 3.18, 3.18, 3.29, 3.29, 3.3, 3.3]}, "bader_charge_e": 0.93, "largest_move_of_a_film_atom_Å": 0.05, "it_and_its_neighbours_Å": "Ti 0.00 0.00 -2.22; Ta 1.36 -0.97 -0.01; Ta -1.36 0.96 -0.01; Ta 0.00 2.85 -2.25; Ta 2.69 0.95 -2.25; Ta -2.69 -0.95 -2.25; Ta 0.00 -2.85 -2.25; Ta 1.35 -0.95 -4.58; Ta -1.34 0.95 -4.58; Ta 1.33 1.88 -0.03; Ta -1.33 -1.88 -0.03; Ta 2.69 -1.90 -2.26; Ta -2.69 1.90 -2.26; Ta -1.34 -1.89 -4.57; Ta 1.34 1.89 -4.57"}}, {"site_under_the_outermost_atoms_Å": 4.6, "the_guest_lies": "in the site", "formation_energy_eV": {"rev-vdW-DF2": 0.15, "RPBE": 0.16, "BEEF-vdW": 0.18, "r²SCAN+rVV10": 0.17, "range": "0.03 eV, 18% of their mean size", "signs": "agree"}, "in_rev-vdW-DF2": {"move_off_the_site_Å": 0.0, "height_over_the_clean_face's_outermost_atoms_Å": -4.58, "nearest_neighbours_Å": {"Ta": [2.85, 2.85, 2.86, 2.86, 2.86, 2.86, 2.88, 2.88, 3.28, 3.28, 3.28, 3.28, 3.3, 3.3]}, "bader_charge_e": 0.91, "largest_move_of_a_film_atom_Å": 0.02, "it_and_its_neighbours_Å": "Ti 0.00 0.00 -4.58; Ta 1.35 -0.95 -2.25; Ta -1.35 0.95 -2.25; Ta 0.00 -2.86 -4.58; Ta -2.69 -0.95 -4.58; Ta 2.70 0.96 -4.58; Ta 0.00 2.86 -4.58; Ta 1.35 -0.95 -6.93; Ta -1.35 0.95 -6.93; Ta -1.34 -1.90 -2.26; Ta 1.34 1.90 -2.26; Ta 2.68 -1.89 -4.59; Ta -2.68 1.90 -4.59; Ta -1.34 -1.90 -6.92; Ta 1.34 1.90 -6.92"}}], "run_times": ["rev-vdW-DF2 single points on a crystal at several volumes in VASP, 2 runs (1 to 2 atoms): 398 to 539 s each on 16 vCPUs (AMD EPYC).", "RPBE single points on a crystal at several volumes in VASP, 2 runs (1 to 2 atoms): 25 to 63 s each on 16 vCPUs (AMD EPYC).", "BEEF-vdW single points on a crystal at several volumes in VASP, 2 runs (1 to 2 atoms): 386 to 542 s each on 16 vCPUs (AMD EPYC).", "r²SCAN+rVV10 single points on a crystal at several volumes in VASP, 2 runs (1 to 2 atoms): 97 to 160 s each on 16 vCPUs (AMD EPYC).", "a search with the learned potential PET-MAD, 4 runs (48 atoms): 24 to 38 s each on 16 vCPUs (AMD EPYC, Intel Xeon).", "rev-vdW-DF2 relaxation of a slab in VASP, with the learned potential PET-MAD choosing the steps, 5 runs (48 atoms): 601 to 796 s each on 16 vCPUs (AMD EPYC).", "rev-vdW-DF2 single point on a slab in VASP, with Bader's charges by critic2, 4 runs (48 atoms): 332 to 632 s each on 16 vCPUs (AMD EPYC, Intel Xeon).", "RPBE, BEEF-vdW and r²SCAN+rVV10 single points on a slab in VASP, 4 runs (48 atoms): 1,646 to 2,172 s each on 16 vCPUs (AMD EPYC, Intel Xeon).", "rev-vdW-DF2 test for spin in VASP, 4 runs (48 atoms): 1,242 to 2,205 s each on 16 vCPUs (AMD EPYC, Intel Xeon)."]}